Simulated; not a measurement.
{"formula": "Ba5Au2N2", "space_group": "C2/m", "property": "electric field gradients and quadrupole couplings", "method": {"name": "r²SCAN+rVV10", "program": "dft", "known_error": "These runs use's own PAW data, which differ from the ground state's."}, "notes": ["The gradients are for atoms at rest. Vzz is the tensor's principal value of largest size. A coupling is the size of eQVzz/h, for the isotope's tabulated quadrupole moment Q (Stone, IAEA, INDC(NDS)-0833, 2021). A site's number counts its element's sites in the structure's order.", "Spin–orbit coupling is left out, which can move the gradients at and beside Au. In our tests it moved some heavy elements' by next to nothing, and Bi's in Bi₂Se₃ by over half."], "caution": "Some of these results are doubtful; see the notes after them.", "values": {"sites": {"Ba1": {"Vzz_1e21_V_per_m2": -23.3, "asymmetry": 0.09, "isotope": "137Ba", "quadrupole_coupling_size_MHz": 133, "highest_NQR_line_MHz": 66.5}, "Ba2": {"Vzz_1e21_V_per_m2": -16.1, "asymmetry": 0.33, "isotope": "137Ba", "quadrupole_coupling_size_MHz": 91.9, "highest_NQR_line_MHz": 46.8}, "Ba3": {"Vzz_1e21_V_per_m2": -14.2, "asymmetry": 0.39, "isotope": "137Ba", "quadrupole_coupling_size_MHz": 80.8, "highest_NQR_line_MHz": 41.4}, "Au": {"Vzz_1e21_V_per_m2": -11.7, "asymmetry": 0.2, "Vzz_axis": "towards a neighbouring Au", "isotope": "197Au", "quadrupole_coupling_size_MHz": 154, "highest_NQR_line_MHz": 77.7}, "N": {"Vzz_1e21_V_per_m2": 0.76, "asymmetry": 0.77, "isotope": "14N", "quadrupole_coupling_size_MHz": 0.374, "highest_NQR_line_MHz": 0.352}}}, "structure": {"cell": {"a": 17.166, "b": 4.614, "c": 7.659, "beta": 95.3}, "sites": [["Ba", "2a", 0, 0, 0], ["Ba", "4i", 0.1218, 0, 0.6035], ["Ba", "4i", 0.3193, 0, 0.9144], ["Au", "4i", 0.479, 0, 0.6729], ["N", "4i", 0.1582, 0, 0.9158]], "relaxed_in": "r²SCAN+rVV10", "starting_structure": "a calculated one from the Alexandria database"}, "ground_state": {"method": "r²SCAN+rVV10", "program": "dft", "energy_above_hull_meV_per_atom": 60, "magnetic_order": "none", "kind_of_order_is_decided_in_this_method": false}, "notes_on_the_results": {"notes": ["By Löwdin's projections in the DFT code, Au's d orbitals hold 9.74 electrons, and dxy + dx²−y² − (dxz + dyz)/2 − dz² is +0.01, with z along the axis of Vzz. These counts move charge from anions to cations, so they compare only between sites with like neighbours, and to about 0.03 electron. A positive imbalance makes Vzz more positive, but uneven p orbitals, which aren't counted, often outweigh it.", "The gradient at Au is less sure than the known error says. Those of linear gold(I) were 11 to 38% too small, and those of square-planar gold(III) up to 1.9 mm/s off, most of all where the measured one is near zero.", "At Ba1, Ba2, Ba3 and N, a coarser mesh of k-points may change the gradient by up to a quarter, or by 0.04 × 10²¹ V/m² where it is small."]}, "run_times": {"this_property": ["r²SCAN+rVV10 single point with electric field gradients (9 atoms, 1,440 k-points): 2.6 min on 16 vCPUs (Intel Xeon).", "r²SCAN+rVV10 single point with electric field gradients on a coarser k-mesh as a check (9 atoms, 588 k-points): 94 s on 4 vCPUs (Intel Xeon).", "r²SCAN+rVV10 single point (9 atoms, 360 k-points): 22 s on 16 vCPUs (AMD EPYC).", "Together these used 54 vCPU-minutes."]}}